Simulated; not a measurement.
{"formula": "Ti2FeNi9", "space_group": "P4/mmm", "property": "magnetic moments under pressure", "method": {"name": "r²SCAN, from cells of slightly less and more volume with the shape and atoms relaxed, at 0 K", "program": "dft", "known_error": "In our tests of r²SCAN on three strongly magnetic metals, the net moment's fall with pressure was within 12% of the measured one in two of them, but three times too small in YFe₂, and in 29 crystals whose d ln m/d ln V was 1 or more, another meta-GGA found no magnetic order in half, and typically differed by a factor of two in the rest."}, "notes": ["The remaining notes are on the crystal's structure and ground state.", "r²SCAN puts the magnetic metals Cr, Fe and Co too low in energy beside many of their compounds, so one that has been made can seem unstable, most of all where that element is among its competing phases.", "r²SCAN can give a metal moments that are too large, or that the real one lacks, and can choose the wrong order."], "caution": "The crystal's structure or ground state is in some doubt; see the notes after the results.", "values": {"log_moment_slope_with_log_volume": 0.65, "hydrostatic_bulk_modulus_GPa": 212}, "structure": {"cell": {"a": 3.555, "c": 10.653}, "sites": [["Ti", "2g", 0, 0, 0.3305], ["Fe", "1a", 0, 0, 0], ["Ni", "1c", 0.5, 0.5, 0], ["Ni", "2e", 0, 0.5, 0.5], ["Ni", "2h", 0.5, 0.5, 0.3322], ["Ni", "4i", 0, 0.5, 0.1625]], "relaxed_in": "r²SCAN", "starting_structure": "a calculated one from the Alexandria database"}, "ground_state": {"method": "r²SCAN", "program": "dft", "energy_above_hull_meV_per_atom": 22, "magnetic_order": "ferromagnetic", "kind_of_order_is_decided_in_this_method": false}, "notes_on_the_results": {"notes": ["With 2% less and more volume (steps of 0.02 in ln V), and the shape and atoms relaxed, in the same magnetic order, the pressure changes by +4.44 and −4.05 GPa, which is a bulk modulus of 212 GPa. Each 1% of volume changes a by 0.33% and c by 0.33%.", "The integral of the spin density's size, which is 0.57 μB per atom, changes by −1.28% when squeezed and by +1.30% when stretched, so d ln m/d ln V is 0.65. The net moment changes by −0.024 and +0.023 μB per formula unit.", "The remaining notes are on the crystal's structure and ground state.", "The magnetic order is undecided, since the lowest states are too close to rank with confidence."]}, "run_times": {"this_property": ["r²SCAN relaxation in a fixed cell, 7 runs (12 atoms, 726 k-points, spin-polarised): from 18 s to 42 s (both of those: 1 step) on 16 vCPUs, summing to 3.2 min."]}}